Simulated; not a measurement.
{"formula": "K5IO6", "space_group": "C2/m", "property": "orbital make-up of the electronic states", "method": {"name": "r²SCAN, with Löwdin's projections of the states", "program": "our DFT code", "known_error": "In our tests on 61 crystals, our DFT code and VASP agreed within 0.05 eV on a centre and 1 point on a share nine times in ten, but another choice of orbitals often changes a share by 10 to 60% of itself, and typically moves a centre by 0.1 eV, or by 0.3 for an early metal's d and 0.7 for a metal's p."}, "notes": ["Our DFT code projects the states on free atoms' orbitals, made orthogonal by Löwdin's method, and our own script averages over energy, so counts and shares are approximate.", "A shell's centre is the mean energy of the middle 80% of its filled states, over all its element's atoms, and its marks are the means around their 10% and 90% points. Its count includes its share of the bonds, so a formally empty shell has one too.", "What a shell has below the lowest energy that is counted, as in the 2s bands of N, O and F, is left out, so its count can be short.", "Energies are from the valence-band top, and states are counted down to −12 eV, or −17 for K 3p. A shell may have gaps between its marks, so its centre is a mean and needn't be a level. Weight in a distant band can pull a mark far out, and the centre too.", "The shares of the highest filled and the lowest empty state are means over any states that are degenerate with them. Those within 0.3 eV can differ, since a flatter band nearby can outweigh that state.", "These states are calculated without spin–orbit coupling, which would split I 5p.", "The remaining notes are on the crystal's structure and ground state.", "The gap in r²SCAN is typically 20 to 30% too narrow, by our tests."], "caution": "Some of these results are doubtful; see the notes after them.", "values": {"filled_shells": {"K 3p": {"electrons_per_atom": 6.0, "centre_eV": -12.4, "lower_mark_eV": -12.9, "upper_mark_eV": -11.8}, "I 5p": {"electrons_per_atom": 1.5, "centre_eV": -5.32, "lower_mark_eV": -5.4, "upper_mark_eV": -5.3}, "O 2p": {"electrons_per_atom": 5.1, "centre_eV": -1.53, "lower_mark_eV": -4.6, "upper_mark_eV": -0.1}}, "shares_within_0.3_eV_of_the_valence_band_top_percent": {"O 2p": 98, "the rest": 2}, "shares_within_0.3_eV_of_the_conduction_band_bottom_percent": {"O 2p": 29, "the rest": 71}, "shares_of_the_highest_filled_state_percent": {"O 2p": 98, "the rest": 2}, "shares_of_the_lowest_empty_state_percent": {"O 2p": 25, "the rest": 75}}, "structure": {"cell": {"a": 6.462, "b": 10.973, "c": 6.244, "beta": 111.1}, "sites": [["K", "2a", 0, 0, 0], ["K", "4g", 0, 0.331, 0], ["K", "4h", 0, 0.1655, 0.5], ["I", "2d", 0, 0.5, 0.5], ["O", "4i", 0.3225, 0, 0.6862], ["O", "8j", 0.1857, 0.3766, 0.6921]], "relaxed_in": "r²SCAN", "starting_structure": "a calculated one, made by putting other elements into a structure from the Materials Project or the Crystallography Open Database and relaxing it with the learned potential PET-OMat"}, "ground_state": {"method": "r²SCAN", "program": "our DFT code", "energy_above_hull_meV_per_atom": 0, "magnetic_order": "none"}, "notes_on_the_results": {"notes": ["The highest energy at which K 3p holds most of the states is −11.70 eV, and the next band begins 1.50 eV above that.", "The rest of the states lies in shells that aren't named, such as most elements' outer s, or in no orbital, as between the atoms. At the conduction-band bottom it is so large that the named shells are a poor description. Most metals' empty p shells aren't projected on, so their neighbours' counts and shares take in part of that weight."]}, "run_times": {"this_property": ["Our DFT code, r²SCAN single point with density of states (12 atoms, 5×5×5 k-mesh, 1,210-point k-mesh for the density of states): 39 s on 16 vCPUs (Intel Xeon)."]}}